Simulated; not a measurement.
{"formula": "Sr2ScInS5", "space_group": "Cmc2_1", "property": "band gap", "method": {"name": "HSE06, without phonons or spin–orbit coupling, but for the values that name the coupling", "program": "dft", "known_error": "In our tests on 150 semiconductors to which it gave 1 to 4 eV, HSE06 missed the measured gap by 0.3 eV on average, and was up to about 1 eV too narrow in ionic ones."}, "notes": ["HSE06's band edges were sought on its k-mesh, at points where the ground state's bands lie at or near their edges, and where its own levels pointed to a narrower gap. So a place that symmetry doesn't fix is usually taken from those bands, and is only rough.", "Coordinates of k are in the reciprocal axes of the conventional cell."], "values": {"band_gap_eV": 2.83, "gap_type": "indirect", "valence_top_at": "Γ", "conduction_bottom_at": "zone-boundary point k = (0, 1, 0)", "least_direct_gap_eV": 2.97, "least_direct_gap_at": "near k = (0, 0.5, 0)", "band_gap_with_spin_orbit_eV": 2.82}, "structure": {"cell": {"a": 3.955, "b": 17.21, "c": 12.545}, "sites": [["Sr", "4a", 0, 0.1128, 0], ["Sr", "4a", 0, 0.1371, 0.3696], ["Sc", "4a", 0, 0.2164, 0.6574], ["In", "4a", 0, 0.4515, 0.2338], ["S", "4a", 0, 0.056, 0.6188], ["S", "4a", 0, 0.2847, 0.0226], ["S", "4a", 0, 0.3094, 0.2991], ["S", "4a", 0, 0.3599, 0.6791], ["S", "4a", 0, 0.4941, 0.9089]], "relaxed_in": "r²SCAN", "starting_structure": "a calculated one from the Alexandria database"}, "ground_state": {"method": "r²SCAN", "program": "dft", "energy_above_hull_meV_per_atom": 22, "band_gap_eV": 2.19, "magnetic_order": "none"}, "notes_on_the_results": {"notes": ["The gap with spin–orbit coupling is HSE06's, less the 0.01 eV that the coupling takes from the gap in r²SCAN on this structure."]}, "run_times": {"this_property": ["HSE06 single point with band energies (18 atoms, 24 k-points, bands at 1 k-point): 2.1 min on 16 vCPUs (Intel Xeon).", "r²SCAN+SOC single point with band energies (18 atoms, 24 k-points, with a search for the band edges): 14 min on 16 vCPUs (AMD EPYC).", "Together these used 4.2 vCPU-hours.", "Of these, the runs added for a study of the band edges with spin–orbit coupling used 3.7 vCPU-hours."]}}